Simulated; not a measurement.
{"formula": "Tc2O5F4", "space_group": "P2_1/c", "property": "effective masses", "method": {"name": "r²SCAN+rVV10 without spin–orbit coupling or phonons, as the bare bands' conductivity masses, averaged over each edge's carriers at 300 K", "program": "The DFT code and BoltzTraP2 26.3.1"}, "notes": ["A carrier's mass is the harmonic mean over directions.", "The distance to the next band is the least at one k-point, among the states within 0.1 eV of the edge.", "A density-of-states mass gives the effective density of states at 300 K, and can lie under the conductivity mass where a band isn't parabolic.", "Values are capped at 50 mₑ. A heavier mass is only rough, and the interpolation's noise can make it far too light.", "Coordinates of k are in the reciprocal axes of the conventional cell.", "The remaining notes are on the crystal's structure and ground state.", "The gap in r²SCAN+rVV10 is typically 20 to 30% too narrow, by our tests."], "caution": "Some of these results are doubtful; see the notes after them.", "structure": {"cell": {"a": 7.974, "b": 14.567, "c": 5.241, "beta": 90.87}, "sites": [["Tc", "4e", 0.1236, 0.1242, 0.1772], ["Tc", "4e", 0.375, 0.643, 0.9845], ["O", "4e", 0.0512, 0.5942, 0.4844], ["O", "4e", 0.1466, 0.0548, 0.4301], ["O", "4e", 0.2892, 0.1072, 0.9905], ["O", "4e", 0.3874, 0.5939, 0.7019], ["O", "4e", 0.3981, 0.5557, 0.1833], ["F", "4e", 0.1113, 0.2454, 0.2759], ["F", "4e", 0.1452, 0.6559, 0.9926], ["F", "4e", 0.3472, 0.7299, 0.3015], ["F", "4e", 0.409, 0.1884, 0.487]], "relaxed_in": "r²SCAN+rVV10", "starting_structure": "a measured one from the Crystallography Open Database"}, "values": {"electron_mass_mₑ": 21, "electron_masses_by_direction_mₑ": {"along c": 8.8, "along a": "over 50", "along b": "over 50"}, "electron_density_of_states_mass_mₑ": 14, "effective_density_of_conduction_states_at_300_K_per_cm3": 1.3e+21, "conduction_bottom_at": "zone-boundary point k = (0.5, 0.5, 0)", "distance_to_the_next_conduction_band_eV": 0.0, "hole_mass_mₑ": "over 50", "hole_masses_by_direction_mₑ": {"at 3° from the normal to the ab plane": 34, "at 3° from a": "over 50", "along b": "over 50"}, "hole_density_of_states_mass_mₑ": 22, "effective_density_of_valence_states_at_300_K_per_cm3": 2.5e+21, "valence_top_at": "zone-boundary point k = (0.5, 0, −0.5)", "distance_to_the_next_valence_band_eV": 0.0}, "ground_state": {"method": "r²SCAN+rVV10", "program": "dft", "energy_above_hull_meV_per_atom": 6, "magnetic_order": "none"}, "notes_on_the_results": {"notes": ["Electrons, whose edge lies at the zone-boundary point k = (0.5, 0.5, 0): 8.83 mₑ along c, 62 along a and 62 along b, with a harmonic mean of 20.6. Their density-of-states mass, with all bands and valleys, is 13.5 mₑ. Two bands meet at the edge, to within 5 meV.", "Holes, whose edge lies at the zone-boundary point k = (0.5, 0, −0.5): 34.5 mₑ at 3° from the normal to the ab plane, 68 at 3° from a and 950 along b, with a harmonic mean of 67. Their density-of-states mass, with all bands and valleys, is 21.7 mₑ. Two bands meet at the edge, to within 5 meV."], "on_the_method": {"known_error": "We have no test on bands as narrow as its electrons' and holes', whose masses depend strongly on the functional, and whose real carriers often hop as small polarons."}}, "run_times": {"this_property": ["r²SCAN+rVV10 single point with band energies, 4 runs (44 atoms, 24 k-points): from 23 s (bands at 39 k-points) to 87 s (bands at 320 k-points) on 16 vCPUs (AMD EPYC), summing to 3.7 min.", "BoltzTraP2, band interpolation and Boltzmann transport (44 atoms, 22 bands, 90 irreducible k-points): 4 s on 4 vCPUs (Intel Xeon).", "Together these used 60 vCPU-minutes."]}}